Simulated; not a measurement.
{"formula": "Sc2Se2S", "space_group": "C2/m", "property": "surface energy and band edges", "of": {"face": "(1 3 1)", "termination": "S, with Sc4Se4 at 0.12 Å beneath it as cut"}, "method": {"name": "r²SCAN on a slab, with HSE06 for the band edges that are marked so", "program": "dft", "known_error": "In our tests on ten faces, ionisation energies were on average 0.4 eV off in HSE06 and 0.8 in r²SCAN, and up to 1.1 and 1.7 too low (MgO), and seven faces' affinities 0.3 and 0.4 eV off on average, and up to 0.9 and 1.2; the surface energy is untested."}, "notes": ["The cut breaks 7.0 Sc–Se (2.68 to 2.76 Å) and 2.3 Sc–S (2.56 Å) bonds per nm², for the two new faces together.", "The slab is bare and stoichiometric. A learned potential (PET-OMat) chose its cut and starting positions, from which r²SCAN relaxed it, with its middle held. A reconstruction may have been missed."], "values": {"surface_energy_J_per_m2": 0.51, "ionisation_energy_eV": 5.49, "electron_affinity_eV": 4.48, "ionisation_energy_hse06_eV": 5.73, "electron_affinity_hse06_eV": 4.21, "gap_at_face_eV": 1.01, "tensile_surface_stress_averaged_over_directions_N_per_m": 0.9, "outer_atoms_move_out_from_slab_middle_A": {"S": 0.15}}, "structure": {"cell": {"a": 6.524, "b": 11.458, "c": 6.487, "beta": 107.19}, "sites": [["Sc", "2a", 0, 0, 0], ["Sc", "2d", 0, 0.5, 0.5], ["Sc", "4g", 0, 0.3376, 0], ["Se", "8j", 0.2422, 0.164, 0.252], ["S", "4i", 0.2746, 0, 0.7685]], "relaxed_in": "r²SCAN", "starting_structure": "a calculated one, made by putting other elements into a structure from the Materials Project or the Crystallography Open Database and relaxing it with the learned potential PET-OMat", "slab": {"atoms": 60, "thickness_A": 16.3, "surface_cell": {"a": 8.55, "b": 10.47, "gamma": 107.6}}}, "ground_state": {"method": "r²SCAN", "program": "dft", "energy_above_hull_meV_per_atom": 8, "magnetic_order": "none"}, "notes_on_the_results": {"notes": ["The remaining notes are on the crystal's structure and ground state.", "At its size, the gap in r²SCAN is typically 20 to 40% too narrow, by our tests, and can be under half the real one."]}, "run_times": {"this_property": ["The learned potential PET-OMat, first guess at the structure, which DFT may not use (10 atoms): 7 s on 4 vCPUs (Intel Xeon).", "The learned potential PET-OMat, screening and relaxations of candidate slabs, 3 runs (at most 128 atoms): from 35 s (1 face) to 3.8 min (17 faces) on 16 vCPUs, summing to 5.0 min.", "r²SCAN relaxation in a fixed cell, 6 runs (cell with vacuum): from 11 s (30 atoms, 9 k-points, 5 steps) to 38 s (60 atoms, 4 k-points, 5 steps) on 16 vCPUs (AMD EPYC), summing to 2.4 min.", "r²SCAN single point, 7 runs (cell with vacuum): from 14 s (40 atoms, 4 k-points) to 28 s (60 atoms, 6 k-points) on 16 vCPUs, summing to 2.4 min.", "r²SCAN single point, 5 runs: from 5 s (10 atoms, 60 k-points) to 41 s (40 atoms, 4 k-points, cell with vacuum) on 4 vCPUs (AMD EPYC), summing to 87 s.", "r²SCAN single point with band energies, 3 runs (cell with vacuum): from 49 s (60 atoms, 6 k-points, bands at 14 k-points) to 77 s (40 atoms, 16 k-points, bands at 20 k-points) on 16 vCPUs, summing to 3.0 min.", "r²SCAN single point with band energies, 2 runs (10 atoms, bands at 1 k-point): 9 s (30 k-points) and 13 s (80 k-points) on 4 vCPUs (AMD EPYC).", "HSE06 single point with band energies (10 atoms, 80 k-points, bands at 2 k-points): 23 s on 16 vCPUs (AMD EPYC).", "HSE06 single point, 3 runs (4 k-points, cell with vacuum): from 6.2 min (30 atoms) to 70 min (40 atoms) on 16 vCPUs (AMD EPYC), summing to 2.3 h.", "Together these used 41 vCPU-hours.", "These runs were for 3 cuts of its faces together."]}}